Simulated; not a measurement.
{"series": "Si in conducting carbides, on a metal's site", "what_changes": "the host", "about": "These values are gathered from the members' own records, and the series may have further members that aren't given here. A pair of members is compared in the methods that have both. The methods disagree on it if two put it in opposite orders, each by more than any stated margin, and it's otherwise too close to tell if one is within that margin. Signs are counted likewise. A percentage is null where the mean size is within the margin. Agreement between methods doesn't show that they're right.", "quantities": [{"quantity": "the solution energy from the guest's element, with the replaced atom going to its own pure element, in eV", "methods_and_checks": [{"for": ["TiC (Ti site)", "Ti₂AlC (Al site)", "Ti₂AlC (Ti site)", "V₂AlC (Al site)", "V₂AlC (V site)", "ZrC (Zr site)", "NbC (Nb site)", "Mo₂C (Mo site)", "hexagonal MoC (Mo site)", "HfC (Hf site)", "TaC (Ta site)", "Ta₂AlC (Al site)", "Ta₂AlC (Ta site)", "Ta₂C (Ta site)", "WC (W site)", "W₂C (W site)"], "about": "Calculated in the DFT code at 0 K, at r²SCAN's structures, which began from a learned potential's search. The other methods are single points. These solution energies haven't been checked against measurements."}, {"for": ["VC (V site)"], "about": "The other methods are single points. These solution energies haven't been checked against measurements."}], "members": [{"member": "TiC (Ti site)", "r²SCAN": 4.49, "PBEsol": 4.12, "RPBE": 4.19, "optB86b-vdW": 4.32}, {"member": "Ti₂AlC (Al site)", "r²SCAN": -0.25, "PBEsol": -0.5, "RPBE": -0.27, "optB86b-vdW": -0.38}, {"member": "Ti₂AlC (Ti site)", "r²SCAN": 2.99, "PBEsol": 2.57, "RPBE": 2.78, "optB86b-vdW": 2.75}, {"member": "VC (V site)"}, {"member": "V₂AlC (Al site)", "r²SCAN": 0.07, "PBEsol": -0.21, "RPBE": 0.02, "optB86b-vdW": -0.07}, {"member": "V₂AlC (V site)", "r²SCAN": 2.89, "PBEsol": 2.57, "RPBE": 2.73, "optB86b-vdW": 2.73}, {"member": "ZrC (Zr site)", "r²SCAN": 5.75, "PBEsol": 5.45, "RPBE": 5.4, "optB86b-vdW": 5.58}, {"member": "NbC (Nb site)", "note": "Its own record lists a doubt.", "r²SCAN": 3.59, "PBEsol": 3.17, "RPBE": 3.26, "optB86b-vdW": 3.33}, {"member": "Mo₂C (Mo site)", "r²SCAN": 1.98, "PBEsol": 1.76, "RPBE": 1.93, "optB86b-vdW": 1.9}, {"member": "hexagonal MoC (Mo site)", "r²SCAN": 4.13, "PBEsol": 3.85, "RPBE": 3.87, "optB86b-vdW": 4.01}, {"member": "HfC (Hf site)", "r²SCAN": 5.8, "PBEsol": 5.4, "RPBE": 5.41, "optB86b-vdW": 5.56}, {"member": "TaC (Ta site)", "r²SCAN": 3.58, "PBEsol": 3.23, "RPBE": 3.3, "optB86b-vdW": 3.38}, {"member": "Ta₂AlC (Al site)", "r²SCAN": 0.36, "PBEsol": 0.04, "RPBE": 0.27, "optB86b-vdW": 0.18}, {"member": "Ta₂AlC (Ta site)", "r²SCAN": 3.86, "PBEsol": 3.47, "RPBE": 3.62, "optB86b-vdW": 3.63}, {"member": "Ta₂C (Ta site)", "r²SCAN": 3.15, "PBEsol": 2.77, "RPBE": 2.94, "optB86b-vdW": 2.9}, {"member": "WC (W site)", "r²SCAN": 4.47, "PBEsol": 4.16, "RPBE": 4.19, "optB86b-vdW": 4.34}, {"member": "W₂C (W site)", "r²SCAN": 1.94, "PBEsol": 1.76, "RPBE": 1.89, "optB86b-vdW": 1.88}]}, {"quantity": "the migration barrier of the guest and a vacancy as a pair, along the easiest direction, in eV", "methods_and_checks": [{"for": ["TiC (Ti site)", "Ti₂AlC (Al site)", "V₂AlC (Al site)", "ZrC (Zr site)", "NbC (Nb site)", "Mo₂C (Mo site)", "hexagonal MoC (Mo site)", "HfC (Hf site)", "TaC (Ta site)", "Ta₂AlC (Al site)", "Ta₂C (Ta site)", "WC (W site)", "W₂C (W site)"], "about": "Calculated in the DFT code at 0 K, at r²SCAN's structures, which began from a learned potential's search. The other methods are single points. In compounds, activation energies were on average 51% off the measured ones, and 9 of 10 were too high. That misses our mark for the values."}, {"for": ["VC (V site)"], "about": "The other methods are single points. In compounds, activation energies were on average 51% off the measured ones, and 9 of 10 were too high. That misses our mark for the values."}], "members": [{"member": "TiC (Ti site)", "note": "A host atom's hop limits the path, and atoms can take wrong sites well under its top. Cycles with two host atoms on wrong sites weren't tried, so the barrier is an upper bound. Its own record lists a doubt.", "r²SCAN": 4.82, "PBEsol": 4.97, "RPBE": 4.63, "optB86b-vdW": 4.69}, {"member": "Ti₂AlC (Al site)", "r²SCAN": 0.93, "PBEsol": 0.9, "RPBE": 0.86, "optB86b-vdW": 0.85}, {"member": "VC (V site)"}, {"member": "V₂AlC (Al site)", "r²SCAN": 0.91, "PBEsol": 0.85, "RPBE": 0.8, "optB86b-vdW": 0.8}, {"member": "ZrC (Zr site)", "note": "Its own record lists a doubt.", "r²SCAN": 4.66, "PBEsol": 4.61, "RPBE": 4.42, "optB86b-vdW": 4.47}, {"member": "NbC (Nb site)", "note": "Its own record lists a doubt.", "r²SCAN": 3.91, "PBEsol": 3.89, "RPBE": 3.69, "optB86b-vdW": 3.95}, {"member": "Mo₂C (Mo site)", "r²SCAN": 2.96, "PBEsol": 2.92, "RPBE": 2.82, "optB86b-vdW": 2.91}, {"member": "hexagonal MoC (Mo site)", "r²SCAN": 2.88, "PBEsol": 2.89, "RPBE": 2.77, "optB86b-vdW": 3.0}, {"member": "HfC (Hf site)", "note": "Its own record lists a doubt.", "r²SCAN": 4.11, "PBEsol": 4.19, "RPBE": 4.1, "optB86b-vdW": 3.91}, {"member": "TaC (Ta site)", "note": "Its own record lists a doubt.", "r²SCAN": 4.29, "PBEsol": 4.72, "RPBE": 4.2, "optB86b-vdW": 4.48}, {"member": "Ta₂AlC (Al site)", "r²SCAN": 0.74, "PBEsol": 0.74, "RPBE": 0.7, "optB86b-vdW": 0.7}, {"member": "Ta₂C (Ta site)", "r²SCAN": 3.68, "PBEsol": 3.43, "RPBE": 3.52, "optB86b-vdW": 3.48}, {"member": "WC (W site)", "note": "A host atom's hop limits the path, and atoms can take wrong sites well under its top. Cycles with two host atoms on wrong sites weren't tried, so the barrier is an upper bound. Its own record lists a doubt.", "r²SCAN": 3.53, "PBEsol": 3.69, "RPBE": 3.5, "optB86b-vdW": 3.55}, {"member": "W₂C (W site)", "r²SCAN": 2.86, "PBEsol": 2.88, "RPBE": 2.71, "optB86b-vdW": 2.75}]}, {"quantity": "the activation energy at a fixed concentration of vacancies, in eV", "methods_and_checks": [{"for": ["TiC (Ti site)", "Ti₂AlC (Al site)", "V₂AlC (Al site)", "ZrC (Zr site)", "NbC (Nb site)", "Mo₂C (Mo site)", "hexagonal MoC (Mo site)", "HfC (Hf site)", "TaC (Ta site)", "Ta₂AlC (Al site)", "Ta₂C (Ta site)", "WC (W site)", "W₂C (W site)"], "about": "Calculated in the DFT code at 0 K, at r²SCAN's structures, which began from a learned potential's search. The other methods are single points. In compounds, activation energies were on average 51% off the measured ones, and 9 of 10 were too high. That misses our mark for the values."}, {"for": ["VC (V site)"], "about": "The other methods are single points. In compounds, activation energies were on average 51% off the measured ones, and 9 of 10 were too high. That misses our mark for the values."}], "members": [{"member": "TiC (Ti site)", "note": "A host atom's hop limits the path, and atoms can take wrong sites well under its top. Cycles with two host atoms on wrong sites weren't tried, so the barrier is an upper bound. Its own record lists a doubt.", "r²SCAN": 3.94, "PBEsol": 4.15, "RPBE": 3.8, "optB86b-vdW": 3.83}, {"member": "Ti₂AlC (Al site)", "r²SCAN": 0.79, "PBEsol": 0.81, "RPBE": 0.75, "optB86b-vdW": 0.75}, {"member": "VC (V site)"}, {"member": "V₂AlC (Al site)", "r²SCAN": 0.68, "PBEsol": 0.67, "RPBE": 0.62, "optB86b-vdW": 0.62}, {"member": "ZrC (Zr site)", "note": "Its own record lists a doubt.", "r²SCAN": 2.1, "RPBE": 2.16}, {"member": "NbC (Nb site)", "note": "Its own record lists a doubt.", "r²SCAN": 3.78, "PBEsol": 3.87, "RPBE": 3.65, "optB86b-vdW": 3.94}, {"member": "Mo₂C (Mo site)", "r²SCAN": 2.17, "PBEsol": 2.34, "RPBE": 2.11, "optB86b-vdW": 2.24}, {"member": "hexagonal MoC (Mo site)", "r²SCAN": 1.9, "PBEsol": 2.26, "RPBE": 1.96}, {"member": "HfC (Hf site)", "note": "Its own record lists a doubt.", "r²SCAN": 2.21}, {"member": "TaC (Ta site)", "note": "Its own record lists a doubt.", "r²SCAN": 4.14, "PBEsol": 4.62, "RPBE": 4.1, "optB86b-vdW": 4.38}, {"member": "Ta₂AlC (Al site)", "r²SCAN": 0.51, "PBEsol": 0.56, "RPBE": 0.52, "optB86b-vdW": 0.52}, {"member": "Ta₂C (Ta site)", "r²SCAN": 2.58, "PBEsol": 2.62, "RPBE": 2.51, "optB86b-vdW": 2.49}, {"member": "WC (W site)", "note": "A host atom's hop limits the path, and atoms can take wrong sites well under its top. Cycles with two host atoms on wrong sites weren't tried, so the barrier is an upper bound. Its own record lists a doubt.", "r²SCAN": 2.5, "PBEsol": 2.81, "RPBE": 2.52, "optB86b-vdW": 2.67}, {"member": "W₂C (W site)", "r²SCAN": 1.75, "PBEsol": 1.98, "RPBE": 1.72, "optB86b-vdW": 1.78}]}, {"quantity": "the binding energy of the lowest pair of the guest and a vacancy, positive where they attract, in eV", "methods_and_checks": [{"for": ["TiC (Ti site)", "Ti₂AlC (Al site)", "V₂AlC (Al site)", "ZrC (Zr site)", "NbC (Nb site)", "Mo₂C (Mo site)", "hexagonal MoC (Mo site)", "HfC (Hf site)", "TaC (Ta site)", "Ta₂AlC (Al site)", "Ta₂C (Ta site)", "WC (W site)", "W₂C (W site)"], "about": "Calculated in the DFT code at 0 K, at r²SCAN's structures, which began from a learned potential's search. The other methods are single points. In compounds, activation energies were on average 51% off the measured ones, and 9 of 10 were too high. That misses our mark for the values."}, {"for": ["VC (V site)"], "about": "The other methods are single points. In compounds, activation energies were on average 51% off the measured ones, and 9 of 10 were too high. That misses our mark for the values."}], "members": [{"member": "TiC (Ti site)", "note": "A host atom's hop limits the path, and atoms can take wrong sites well under its top. Cycles with two host atoms on wrong sites weren't tried, so the barrier is an upper bound. Its own record lists a doubt.", "r²SCAN": 0.89, "PBEsol": 0.82, "RPBE": 0.83, "optB86b-vdW": 0.85}, {"member": "Ti₂AlC (Al site)", "r²SCAN": 0.13, "PBEsol": 0.09, "RPBE": 0.1, "optB86b-vdW": 0.1}, {"member": "VC (V site)"}, {"member": "V₂AlC (Al site)", "r²SCAN": 0.23, "PBEsol": 0.19, "RPBE": 0.18, "optB86b-vdW": 0.18}, {"member": "ZrC (Zr site)", "note": "Its own record lists a doubt.", "r²SCAN": 2.55, "RPBE": 2.26, "optB86b-vdW": 2.27}, {"member": "NbC (Nb site)", "note": "Its own record lists a doubt.", "r²SCAN": 0.13, "PBEsol": 0.01, "RPBE": 0.04, "optB86b-vdW": 0.02}, {"member": "Mo₂C (Mo site)", "r²SCAN": 0.79, "PBEsol": 0.58, "RPBE": 0.71, "optB86b-vdW": 0.68}, {"member": "hexagonal MoC (Mo site)", "r²SCAN": 0.98, "PBEsol": 0.62, "RPBE": 0.8, "optB86b-vdW": 0.85}, {"member": "HfC (Hf site)", "note": "Its own record lists a doubt.", "r²SCAN": 1.9, "PBEsol": 1.89, "RPBE": 1.95, "optB86b-vdW": 1.72}, {"member": "TaC (Ta site)", "note": "Its own record lists a doubt.", "r²SCAN": 0.15, "PBEsol": 0.09, "RPBE": 0.1, "optB86b-vdW": 0.09}, {"member": "Ta₂AlC (Al site)", "r²SCAN": 0.24, "PBEsol": 0.18, "RPBE": 0.18, "optB86b-vdW": 0.18}, {"member": "Ta₂C (Ta site)", "r²SCAN": 1.1, "PBEsol": 0.8, "RPBE": 1.01, "optB86b-vdW": 0.98}, {"member": "WC (W site)", "note": "A host atom's hop limits the path, and atoms can take wrong sites well under its top. Cycles with two host atoms on wrong sites weren't tried, so the barrier is an upper bound. Its own record lists a doubt.", "r²SCAN": 1.03, "PBEsol": 0.89, "RPBE": 0.97, "optB86b-vdW": 0.89}, {"member": "W₂C (W site)", "r²SCAN": 1.11, "PBEsol": 0.9, "RPBE": 0.99, "optB86b-vdW": 0.97}]}]}